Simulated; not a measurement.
{"formula": "C", "crystal": "diamond", "space_group": "Fd-3m", "property": "how much a point defect lowers the lattice thermal conductivity", "of": {"defect": "Fe on C's site", "site": "8a (0.125, 0.125, 0.125)", "charge": 0, "unpaired_electrons": 0, "guest's_distance_from_that_site_in_r²SCAN_Å": 0.0, "masses_amu": {"Fe": 55.8, "C": 12.0}, "1e20_per_cm3_as_percent_of_the_atoms": 0.056}, "series": ["Defects on C's site in diamond, at a charge of 0, as scatterers of heat", "Fe on C's site in diamond, at each charge, as a scatterer of heat", "Fe on C's site in different crystals, at a charge of 0, as a scatterer of heat"], "method": {"programs": "VASP 6.6.1 for the forces, phono3py 4.13 for three-phonon scattering and the Boltzmann equation, FourPhonon 1.3 for four-phonon scattering, and our own scripts for the sum over the three lowest branches, isotope scattering (by Tamura's formula), relaxations, force constants and T-matrix", "steps": ["The defect's spin and starting structure were taken from a separate search of ours in VASP, among several structures. By that search's energies in r²SCAN, set against HSE06's band edges, this is its stable charge for Fermi levels from 0.5 to 4.2 eV above the valence-band top, in a gap of 5.3 eV.", "It was relaxed in r²SCAN in supercells of 64 and 216 sites, and from r²SCAN's structure in HSE06 and in PBEsol in 64, each at that method's own lattice constants. Since one k-point can distort a defect in the small supercell, r²SCAN relaxed it there with 4 symmetric ones, and the force that one alone then leaves was taken out of the other two methods' relaxations. Its distances and stretching constants are given for the large supercell in r²SCAN, and for the small one in the other two.", "In each of those, force constants were calculated for the guest and its first neighbours, and for any far-moved or spin-bearing atoms and their neighbours, by moves of ±0.02 Å, with symmetry used for equivalent atoms. In r²SCAN's small supercell that was done for the nearest 17 atoms, out to about the second neighbours, and every method takes the outer ones' part from there. HSE06 and PBEsol take the change from the small supercell to the large one from r²SCAN. Further out, to about 7 Å, the change in the force constants comes from the defect's strain and the pure crystal's third-order constants.", "Each phonon's rate of scattering is the T-matrix's, which holds to all orders for one defect in an endless crystal (after Mingo and others, 2010). It's averaged over the defect's orientations, multiplied by the concentration, and added to the phonon's other rates. A rate that is given for a frequency is a weighted mean over the phonons within about 12% of it, each scaled to it as the fourth power (or within about 20% and as the square, for the pure crystal's). So near a sharp resonance it can be far from the rate at that very frequency. Mass and bonds interfere, so their separate parts don't add up to the whole. A resonance here is a frequency at which one scattering channel's phase shift rises through an odd multiple of π/2, where that channel scatters as strongly as it can. It may be sharp or very broad, and is counted only if the shift goes on by at least 0.1π before it falls back. The shifts are found with the crystal's spectrum smoothed over about 0.2% of its highest frequency, so a resonance that needs a sharper feature of that spectrum, such as a flat band's edge, isn't counted. In 200 tests on coarser grids of frequencies and wavevectors, 96% gave the same result within 3%. In the others the lowest resonance moved by up to 60%, or was found on only one grid.", "The pure crystal was relaxed in each method, at 0 K and with no thermal expansion. HSE06's was relaxed in r²SCAN with the hybrid's change in the forces and stress added, as found in a supercell of 64 atoms.", "Its harmonic force constants come from moving each atom by ±0.02 Å, in r²SCAN in a supercell of 216 atoms. HSE06's and PBEsol's are those, plus the method's own difference from r²SCAN in 64 atoms. Each supercell has one k-point, away from Γ, and a cutoff of 420 eV.", "Its third- and fourth-order constants were fitted to the forces in small, randomly shaken supercells, in r²SCAN and in PBEsol. HSE06 has no fit of its own. It takes r²SCAN's, with the third order multiplied by 1.06, the ratio of the two methods' cubic forces in one shaken supercell.", "The conductivity is the lattice's alone, with three-phonon, four-phonon and natural isotope scattering, and is a mean over directions unless one is named. Relaxation times were summed over a mesh of 29,791 wavevectors, except in the three lowest branches, which our own script summed over 6,000 distinct ones that crowd towards Γ. There the three- and four-phonon rates are interpolated, with the three-phonon ones near Γ calculated on meshes two and four times as fine. For longer waves than were calculated, both are taken to fall as the square of the frequency. What the full solution of the Boltzmann equation adds to the relaxation times' result was taken from a mesh of 9,261 wavevectors, and the tunnelling between branches was added."], "known_error": "This method missed our pass mark against measurements at 300 K. For 11 impurities that give few free carriers, r²SCAN's added thermal resistivity is typically off by a factor of 1.6, either way, where the mark was 1.5. The worst three are off by 2.5 to 3, and the conductivity itself typically by 22%. Of 21 pairs of their samples that differ clearly, 15 are in the right order. A twelfth impurity gave no result. The change in the force constants is cut off beyond the nearest atoms, in every method alike. Against r²SCAN's own forces for a frozen sound wave, on ten dopants, that put the bonds' part of the scattering off by about 10% in the middle of the acoustic band, and by a typical factor of 1.5 (2.7 at worst) at the lowest frequencies tested, either way. Against published calculations of 12 defects, r²SCAN's added resistivity is within 40% for nine. For three shallow dopants it's about two to four times smaller than theirs, which we haven't explained."}, "results": {"r²SCAN": {"mean_conductivity_at_300_K_W_per_m_K": {"pure": 2250, "1e17 per cm³": 2230, "1e18 per cm³": 2090, "1e19 per cm³": 1480, "1e20 per cm³": 587, "1e21 per cm³": 188}, "defects_per_cm3_that_lower_it_by": {"a tenth": 1.5e+18, "half": 2.3e+19}, "with_1e20_defects_per_cm3": {"fall_at_300_K_percent": 74, "added_thermal_resistivity_at_300_K_m_K_per_kW": 1.3, "conductivity_at_300_K_with_part_of_the_scattering_W_per_m_K": {"the change of mass alone": 625, "the change of the bonds alone": 983}, "other_conductivities_W_per_m_K": {"at 200 K": {"pure": 4770, "with_defects": 992}, "at 400 K": {"pure": 1540, "with_defects": 507}, "at 600 K": {"pure": 964, "with_defects": 436}, "with boundaries that limit free paths to 20 nm, at 300 K": {"pure": 77.9, "with_defects": 63.4}, "with boundaries that limit free paths to 100 nm, at 300 K": {"pure": 314, "with_defects": 172}, "with boundaries that limit free paths to 1000 nm, at 300 K": {"pure": 1220, "with_defects": 333}}, "below_which_half_of_the_heat_is_carried_by_relaxation_times_at_300_K": {"frequency_THz": {"pure": 14}, "free_path_nm": {"pure": 500}}, "mean_scattering_rates_of_phonons_at_300_K_per_ns": {"4 THz": {"by_the_defects": 1.0, "by_their_mass_alone": 0.71, "by_their_bonds_alone": 0.13, "in_the_pure_crystal": 4.3}, "6 THz": {"by_the_defects": 11, "by_their_mass_alone": 5.3, "by_their_bonds_alone": 0.69, "in_the_pure_crystal": 8.7}, "8 THz": {"by_the_defects": 270, "by_their_mass_alone": 33, "by_their_bonds_alone": 2.3, "in_the_pure_crystal": 13}, "12 THz": {"by_the_defects": 90, "by_their_mass_alone": 370, "by_their_bonds_alone": 18, "in_the_pure_crystal": 19}, "16 THz": {"by_the_defects": 100, "by_their_mass_alone": 90, "by_their_bonds_alone": 170, "in_the_pure_crystal": 21}, "24 THz": {"by_the_defects": 100, "by_their_mass_alone": 74, "by_their_bonds_alone": 89, "in_the_pure_crystal": 40}}}, "lowest_resonance": {"frequency_THz": 8.9}, "the_guest's_neighbours": [{"to": "4 C", "distance_Å": 1.74, "stretching_constant_eV_per_Å2": 28.1}], "C's_neighbours_in_the_pure_crystal": [{"to": "4 C", "distance_Å": 1.54, "stretching_constant_eV_per_Å2": 13.8}], "principal_stiffnesses_against_moving_that_atom_alone_eV_per_Å2": {"Fe": [46.1, 46.1, 46.1], "C in the pure crystal": [46.2, 46.2, 46.2]}}, "HSE06": {"mean_conductivity_at_300_K_W_per_m_K": {"pure": 2510, "1e17 per cm³": 2490, "1e18 per cm³": 2320, "1e19 per cm³": 1630, "1e20 per cm³": 643, "1e21 per cm³": 204}, "defects_per_cm3_that_lower_it_by": {"a tenth": 1.4e+18, "half": 2.2e+19}, "with_1e20_defects_per_cm3": {"fall_at_300_K_percent": 74, "added_thermal_resistivity_at_300_K_m_K_per_kW": 1.2, "conductivity_at_300_K_with_part_of_the_scattering_W_per_m_K": {"the change of mass alone": 692, "the change of the bonds alone": 1090}, "other_conductivities_W_per_m_K": {"at 200 K": {"pure": 5440, "with_defects": 1090}, "at 400 K": {"pure": 1700, "with_defects": 551}, "at 600 K": {"pure": 1060, "with_defects": 475}, "with boundaries that limit free paths to 20 nm, at 300 K": {"pure": 79.3, "with_defects": 64.6}, "with boundaries that limit free paths to 100 nm, at 300 K": {"pure": 323, "with_defects": 177}, "with boundaries that limit free paths to 1000 nm, at 300 K": {"pure": 1300, "with_defects": 347}}, "below_which_half_of_the_heat_is_carried_by_relaxation_times_at_300_K": {"frequency_THz": {"pure": 14}, "free_path_nm": {"pure": 580}}, "mean_scattering_rates_of_phonons_at_300_K_per_ns": {"4 THz": {"by_the_defects": 0.98, "by_their_mass_alone": 0.67, "by_their_bonds_alone": 0.14, "in_the_pure_crystal": 3.3}, "6 THz": {"by_the_defects": 11, "by_their_mass_alone": 4.9, "by_their_bonds_alone": 0.73, "in_the_pure_crystal": 6.9}, "8 THz": {"by_the_defects": 290, "by_their_mass_alone": 30, "by_their_bonds_alone": 2.4, "in_the_pure_crystal": 11}, "12 THz": {"by_the_defects": 87, "by_their_mass_alone": 380, "by_their_bonds_alone": 19, "in_the_pure_crystal": 17}, "16 THz": {"by_the_defects": 100, "by_their_mass_alone": 95, "by_their_bonds_alone": 180, "in_the_pure_crystal": 19}, "24 THz": {"by_the_defects": 100, "by_their_mass_alone": 73, "by_their_bonds_alone": 93, "in_the_pure_crystal": 38}}}, "lowest_resonance": {"frequency_THz": 8.9}, "the_guest's_neighbours": [{"to": "4 C", "distance_Å": 1.73, "stretching_constant_eV_per_Å2": 29.7}], "C's_neighbours_in_the_pure_crystal": [{"to": "4 C", "distance_Å": 1.53, "stretching_constant_eV_per_Å2": 15.6}], "principal_stiffnesses_against_moving_that_atom_alone_eV_per_Å2": {"Fe": [46.4, 46.4, 46.4], "C in the pure crystal": [48.9, 48.9, 48.9]}}, "PBEsol": {"mean_conductivity_at_300_K_W_per_m_K": {"pure": 2220, "1e17 per cm³": 2200, "1e18 per cm³": 2070, "1e19 per cm³": 1480, "1e20 per cm³": 589, "1e21 per cm³": 184}, "defects_per_cm3_that_lower_it_by": {"a tenth": 1.6e+18, "half": 2.4e+19}, "with_1e20_defects_per_cm3": {"fall_at_300_K_percent": 74, "added_thermal_resistivity_at_300_K_m_K_per_kW": 1.2, "conductivity_at_300_K_with_part_of_the_scattering_W_per_m_K": {"the change of mass alone": 631, "the change of the bonds alone": 966}, "other_conductivities_W_per_m_K": {"at 200 K": {"pure": 4770, "with_defects": 987}, "at 400 K": {"pure": 1510, "with_defects": 509}, "at 600 K": {"pure": 934, "with_defects": 433}, "with boundaries that limit free paths to 20 nm, at 300 K": {"pure": 79.5, "with_defects": 64.8}, "with boundaries that limit free paths to 100 nm, at 300 K": {"pure": 319, "with_defects": 175}, "with boundaries that limit free paths to 1000 nm, at 300 K": {"pure": 1210, "with_defects": 339}}, "below_which_half_of_the_heat_is_carried_by_relaxation_times_at_300_K": {"frequency_THz": {"pure": 14}, "free_path_nm": {"pure": 490}}, "mean_scattering_rates_of_phonons_at_300_K_per_ns": {"4 THz": {"by_the_defects": 1.1, "by_their_mass_alone": 0.76, "by_their_bonds_alone": 0.15, "in_the_pure_crystal": 4.1}, "6 THz": {"by_the_defects": 14, "by_their_mass_alone": 5.7, "by_their_bonds_alone": 0.81, "in_the_pure_crystal": 8.2}, "8 THz": {"by_the_defects": 450, "by_their_mass_alone": 38, "by_their_bonds_alone": 2.8, "in_the_pure_crystal": 13}, "12 THz": {"by_the_defects": 76, "by_their_mass_alone": 330, "by_their_bonds_alone": 26, "in_the_pure_crystal": 19}, "16 THz": {"by_the_defects": 110, "by_their_mass_alone": 83, "by_their_bonds_alone": 170, "in_the_pure_crystal": 22}, "24 THz": {"by_the_defects": 97, "by_their_mass_alone": 76, "by_their_bonds_alone": 80, "in_the_pure_crystal": 42}}}, "lowest_resonance": {"frequency_THz": 8.5}, "the_guest's_neighbours": [{"to": "4 C", "distance_Å": 1.73, "stretching_constant_eV_per_Å2": 27.8}], "C's_neighbours_in_the_pure_crystal": [{"to": "4 C", "distance_Å": 1.54, "stretching_constant_eV_per_Å2": 14.2}], "principal_stiffnesses_against_moving_that_atom_alone_eV_per_Å2": {"Fe": [43.9, 43.9, 43.9], "C in the pure crystal": [45.1, 45.1, 45.1]}}}, "agreement": "At 300 K, 1e20 of these defects per cm³ lower the mean conductivity by 74% in r²SCAN, 74% in HSE06 and 74% in PBEsol. So the methods agree closely on the added resistivity, whose largest value is 1.09 times the smallest. Beside that of the C that it replaces, the guest's mean stiffness is the same in r²SCAN, 5% lower in HSE06 and 3% lower in PBEsol. In every method the change of mass alone scatters more than that of the bonds. The lowest resonance is at 8.9 THz in r²SCAN, 8.9 THz in HSE06 and 8.5 THz in PBEsol.", "structure": {"host": {"cell_in_Å": {"r²SCAN": {"a": 3.561}, "HSE06": {"a": 3.543}, "PBEsol": {"a": 3.555}}, "sites_in_r²SCAN": [["C", "8a", 0.125, 0.125, 0.125]], "origin_choice": 2, "starting_structure": "a measured one from the Crystallography Open Database"}, "the_guest's_place_in_r²SCAN_as_fractions_of_the_cell": [0.125, 0.125, 0.125], "nearby_atoms_in_r²SCAN_in_Å_from_the_guest_with_x_along_a_and_y_in_the_plane_of_a_and_b": [["Fe", 0.0, 0.0, 0.0], ["C", 1.0, -1.0, 1.0], ["C", 1.0, 1.0, -1.0], ["C", -1.0, 1.0, 1.0], ["C", -1.0, -1.0, -1.0], ["C", -0.01, 1.81, 1.81], ["C", -0.01, -1.81, -1.81], ["C", -1.81, -1.81, -0.01], ["C", -1.81, 0.01, 1.81], ["C", 1.81, 1.81, -0.01], ["C", 1.81, 0.01, -1.81], ["C", 0.01, 1.81, -1.81], ["C", -1.81, -0.01, -1.81], ["C", -1.81, 1.81, 0.01], ["C", 0.01, -1.81, 1.81], ["C", 1.81, -1.81, 0.01], ["C", 1.81, -0.01, 1.81]]}, "notes": {"on all the methods": ["These values are for this defect alone, spread at random, with no clusters or precipitates. The higher concentrations may be far more than the crystal can dissolve.", "Spin–orbit coupling is left out.", "In r²SCAN, the added resistivity at 1e20 per cm³ changes by 0.95% without the finest mesh of wavevectors, by relaxation times, and by 0.56% if the second neighbours' own force constants come from the strain alone.", "In the small supercell, one k-point leaves a force of up to 0.23 eV/Å in r²SCAN on the structure that was relaxed with several. So the defect feels its periodic images strongly there, and the other methods' differences from r²SCAN are less sure.", "The pure crystal's own force constants and scattering rates were calculated once beforehand, in 65 core-hours, which the runs below leave out."]}, "run_times": ["r²SCAN relaxation in VASP (64 atoms): 115 s on 32 vCPUs (AMD EPYC).", "r²SCAN relaxation in VASP, 2 runs (64 to 216 atoms): 34 to 487 s each on 16 vCPUs (AMD EPYC).", "r²SCAN force constants in VASP, 2 runs (64 to 216 atoms): 334 to 1,636 s each on 16 vCPUs (AMD EPYC).", "the change in the force constants, and the supercell's stability, 4 runs: 2 to 3 s each on 4 vCPUs (AMD EPYC).", "the change in the force constants, matched between the supercells, 3 runs: 1 to 2 s each on 4 vCPUs (Intel Xeon).", "the T-matrix, and the Boltzmann equation in phono3py, 3 runs: 302 to 352 s each on 16 vCPUs (Intel Xeon).", "the scattering's phase shifts, for any resonances, 3 runs: 83 to 96 s each on 16 vCPUs (AMD EPYC, Intel Xeon).", "HSE06 relaxation in VASP (64 atoms): 142 s on 16 vCPUs (AMD EPYC).", "HSE06 force constants in VASP (64 atoms): 665 s on 16 vCPUs (AMD EPYC).", "PBEsol relaxation in VASP (64 atoms): 34 s on 16 vCPUs (AMD EPYC).", "PBEsol force constants in VASP (64 atoms): 141 s on 16 vCPUs (AMD EPYC)."]}